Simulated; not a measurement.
{"formula": "BiGa2O2(AsO4)", "space_group": "C2/c", "property": "lattice thermal conductivity", "of": {"temperature_K": 300}, "method": {"name": "harmonic phonons by finite displacements in r²SCAN", "program": "Our DFT code for the forces and phonopy 4.13 for the interpolation, with our own scripts for the force constants and sums", "known_error": "In our tests of r²SCAN, 11 of 136 crystals with a measured structure had an imaginary mode, and in 7 crystals whose lowest mode was at 20i to 73i cm⁻¹, VASP's lay within 9 cm⁻¹ of it."}, "notes": ["Wavevectors q are in the reciprocal axes of the conventional cell.", "The vibrations are calculated without spin–orbit coupling, which can shift them with such heavy atoms.", "The remaining notes are on the crystal's structure and ground state.", "With spin–orbit coupling a gap in r²SCAN is usually too narrow, so it needn't be nearer the real one than the gap without."], "caution": "Some of these results are doubtful; see the notes after them.", "structure": {"cell": {"a": 10.333, "b": 9.871, "c": 5.638, "beta": 103.35}, "sites": [["Bi", "4e", 0, 0.1662, 0.25], ["Ga", "8f", 0.2225, 0.1014, 0.7994], ["As", "4e", 0, 0.6431, 0.25], ["O", "8f", 0.1095, 0.2414, 0.6458], ["O", "8f", 0.1116, 0.3281, 0.1025], ["O", "8f", 0.1661, 0.0193, 0.0472]], "relaxed_in": "r²SCAN", "starting_structure": "a calculated one from the Alexandria database"}, "values": {"conductivity_W_per_m_K": null}, "ground_state": {"method": "r²SCAN", "program": "our DFT code", "energy_above_hull_meV_per_atom": 70, "magnetic_order": "none"}, "notes_on_the_results": {"notes": ["No conductivity was calculated, since the Boltzmann equation needs every phonon to be real.", "There are imaginary modes at 5 of the 6 wavevectors that were calculated. The lowest calculated mode is 57i cm⁻¹ at the zone-boundary point q = (1, 0, 0). It has 54% of its kinetic energy on Bi, 26% on As and 15% on O. As moves furthest. So the crystal would distort at 0 K, unless zero-point motion prevents it. Heat can make such a structure stable, which harmonic phonons can't show.", "The remaining notes are on the crystal's structure and ground state.", "Without spin–orbit coupling, a wide gap in r²SCAN of an oxide of Bi is typically within about 10% of the measured edge of absorption."]}, "run_times": {"this_property": ["Our DFT code, r²SCAN single point (20 atoms, 64 k-points): 20 s on 4 vCPUs (AMD EPYC).", "Our DFT code, r²SCAN single point, 143 runs: from 9 s (20 atoms, 64 k-points) to 33 s (40 atoms, 32 k-points) on 16 vCPUs (AMD EPYC), summing to 52 min.", "Our DFT code, r²SCAN DFPT permittivity and Born charges with their ground state (20 atoms, 60 k-points, further k-points of its own for the field's response): 31 s on 16 vCPUs (AMD EPYC).", "phonopy, phonon spectrum and thermal properties from given force constants (20 atoms): 24 s on 4 vCPUs (Intel Xeon).", "phonopy, phonon density of states from given force constants (20 atoms): 7 s on 4 vCPUs (Intel Xeon).", "Together these used 14 vCPU-hours."]}}